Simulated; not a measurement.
{"formula": "La3CeO6", "space_group": "R-3", "property": "band gap and magnetic moments under pressure", "method": {"name": "r²SCAN+U (U = 1 eV on Ce), from cells of slightly less and more volume with the shape and atoms relaxed, at 0 K", "program": "dft", "known_error": "In our tests of r²SCAN on nine mostly stiff crystals without moments, the gap's dE/d ln V was on average 1.0 eV from the measured one and its dE/dP 7 meV per GPa, though a soft crystal's error per GPa can be many times that, and those tests say nothing of a magnet's slopes."}, "notes": ["The remaining notes are on the crystal's structure and ground state.", "In our tests on UO₂, CeO₂ and CeF₃, the gap in r²SCAN+U was about 1 to 3 eV too narrow (against the measured gaps in Chen and Kaltsoyannis, J. Phys. Chem. C 126, 11426, 2022; Lukens et al., Chemical Science, 2023; and Itoh et al., Journal of Luminescence, 2009).", "r²SCAN+U can choose the wrong magnetic order, or give one to a crystal that really has none."], "caution": "The crystal's structure or ground state is in some doubt; see the notes after the results.", "values": {"gap_slope_with_pressure_meV_per_GPa": -15.0, "gap_slope_with_log_volume_eV": 1.78, "least_direct_gap_slope_with_log_volume_eV": 1.67, "log_moment_slope_with_log_volume": 0.05, "hydrostatic_bulk_modulus_GPa": 119}, "structure": {"cell": {"a": 10.258, "c": 12.032}, "sites": [["La", "18f", 0.0369, 0.2653, 0.2112], ["Ce", "3a", 0, 0, 0], ["Ce", "3b", 0, 0, 0.5], ["O", "18f", 0.0279, 0.1867, 0.8703], ["O", "18f", 0.0293, 0.2195, 0.4052]], "relaxed_in": "r²SCAN+U (U = 1 eV on Ce)", "starting_structure": "a calculated one from the Alexandria database"}, "ground_state": {"method": "r²SCAN+U", "program": "dft", "energy_above_hull_meV_per_atom": 17, "band_gap_eV": 0.81, "magnetic_order": "ferromagnetic", "kind_of_order_is_decided_in_this_method": false}, "notes_on_the_results": {"notes": ["With 2% less and more volume (steps of 0.02 in ln V), and the shape and atoms relaxed, in the same magnetic order, the pressure changes by +2.48 and −2.27 GPa, which is a bulk modulus of 119 GPa. Each 1% of volume changes a by 0.31% and c by 0.38%.", "The r²SCAN+U gap changes by −35 meV when squeezed and by +36 meV when stretched, so dE/d ln V is 1.78 eV and dE/dP is −15.0 meV per GPa.", "The least direct gap changes by −33 meV when squeezed and by +34 meV when stretched, so its dE/d ln V is 1.67 eV and its dE/dP is −14.1 meV per GPa.", "The integral of the spin density's size, which is 0.11 μB per atom, changes by −0.09% when squeezed and by +0.09% when stretched, so d ln m/d ln V is 0.05. The net moment doesn't change.", "The remaining notes are on the crystal's structure and ground state.", "Another structure of this formula, one built by analogy in space group P1, lies 16 meV per atom below the crystal.", "The magnetic order is undecided, since the lowest states are too close to rank with confidence."]}, "run_times": {"this_property": ["r²SCAN+U relaxation in a fixed cell, 5 runs (20 atoms, 108 k-points, spin-polarised): from 88 s (1 step) to 3.7 min (6 steps) on 16 vCPUs, summing to 12 min.", "r²SCAN+U single point with band energies, 3 runs (20 atoms, 108 k-points, bands at 29 k-points, spin-polarised): 59 to 68 s each on 16 vCPUs (Intel Xeon), summing to 3.2 min.", "Together these used 4.1 vCPU-hours."]}}